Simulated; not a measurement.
{"formula": "La2Rh4BiSb3", "space_group": "P-4m2", "property": "Mössbauer parameters", "of": {"nucleus": "121Sb"}, "method": {"name": "r²SCAN", "program": "dft", "known_error": "In our tests its isomer shifts missed 16 measured ones by 0.5 mm/s on average, and its quadrupole couplings missed 83 measured ones of various elements, three of them Sb's, by 10% in the median."}, "notes": ["The parameters are for atoms at rest. Velocities are for the γ ray of 37.13 keV. The coupling is eQVzz, for the ground level's tabulated quadrupole moment Q of −543 mb (Stone, IAEA, INDC(NDS)-0833, 2021). A site's number counts its element's sites in the structure's order.", "The hyperfine field rests on the calculated magnetic order, leaves out its orbital and dipolar parts, and isn't given as a value. At Sb in Pd₂MnSb it was 15% too large (Phys. Rev. C 13, OSTI 7362589).", "The isomer shift is against InSb, from the density at the nucleus by a straight line that is fitted to the measured shifts of 16 sites. In our tests that line put InSb itself at +0.47 mm/s, and not at zero. How well it ranks similar crystals hasn't been tested.", "Spin–orbit coupling is left out, which can move the gradients at and beside Bi and Sb. In our tests it moved some heavy elements' by next to nothing, and Bi's in Bi₂Se₃ by over half.", "The gradients are those of the magnetic state, whose order, uneven filling of the orbitals or slight distortion can give a site a gradient or an asymmetry that the structure's symmetry forbids.", "The remaining notes are on the crystal's structure and ground state.", "The magnetic orders were compared without spin–orbit coupling, which is strong on Rh, and can change which is lowest."], "caution": "The crystal's structure or ground state is in some doubt; see the notes after the results.", "values": {"sites": {"Sb1": {"isomer_shift_mm_per_s": 0.87, "quadrupole_coupling_mm_per_s": 5.4, "Vzz_1e21_V_per_m2": -12.3, "asymmetry": 0, "Vzz_axis": "along c", "contact_hyperfine_field_T": null}, "Sb2": {"isomer_shift_mm_per_s": 2.14, "quadrupole_coupling_mm_per_s": 1.44, "Vzz_1e21_V_per_m2": -3.29, "asymmetry": 0.17, "Vzz_axis": "along c (towards a neighbouring Rh)", "contact_hyperfine_field_T": null}}, "mean_isomer_shift_mm_per_s": 1.72}, "structure": {"cell": {"a": 4.581, "c": 10.605}, "sites": [["La", "2g", 0, 0.5, 0.2417], ["Rh", "1a", 0, 0, 0], ["Rh", "1b", 0.5, 0.5, 0], ["Rh", "2g", 0, 0.5, 0.6297], ["Bi", "1c", 0.5, 0.5, 0.5], ["Sb", "1d", 0, 0, 0.5], ["Sb", "2g", 0, 0.5, 0.8718]], "relaxed_in": "r²SCAN", "starting_structure": "a calculated one from the Alexandria database"}, "ground_state": {"method": "r²SCAN", "program": "dft", "energy_above_hull_meV_per_atom": 16, "magnetic_order": "ferromagnetic", "kind_of_order_is_decided_in_this_method": false}, "notes_on_the_results": {"notes": ["At Sb1 the calculation gives a contact hyperfine field of +0.1 T, counted as positive along the crystal's net spin moment.", "At Sb2 the calculation gives a contact hyperfine field of +5.6 T, counted as positive along the crystal's net spin moment.", "By Löwdin's projections, Sb1's valence shell holds 1.57 s and 3.38 p electrons, of which the p orbital along the axis of Vzz holds 1.24 electrons, and the two across it 1.07 each on average; Sb2's valence shell holds 1.50 s and 3.46 p electrons, of which the p orbital along the axis of Vzz holds 1.15 electrons, and the two across it 1.16 each on average. These counts move charge from anions to cations, so they compare only between sites with like neighbours, and to about 0.03 electron. In our tests an imbalance of under 0.2 electron followed the gradient poorly. In a few test crystals an s electron was worth about −19 mm/s of shift, and a p electron +1.", "The remaining notes are on the crystal's structure and ground state.", "The magnetic order is undecided, since the lowest states are too close to rank with confidence. DFT often gives a metal weak moments that the real one lacks, so this one's may not be real."]}, "run_times": {"this_property": ["r²SCAN single point with electric field gradients, 2 runs (10 atoms, spin-polarised): 67 s (784 k-points) and 92 s (1,800 k-points) on 16 vCPUs (AMD EPYC).", "r²SCAN single point (10 atoms, 512 k-points, spin-polarised): 52 s on 16 vCPUs (AMD EPYC).", "Together these used 56 vCPU-minutes."]}}